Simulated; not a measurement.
{"formula": "NaBi(SeO4)2", "space_group": "C2/m", "property": "band gap under pressure", "method": {"name": "r²SCAN, from cells of slightly less and more volume with the shape and atoms relaxed, at 0 K", "program": "dft", "known_error": "In our tests of r²SCAN on nine mostly stiff crystals without moments, the gap's dE/d ln V was on average 1.0 eV from the measured one and its dE/dP 7 meV per GPa, though a soft crystal's error per GPa can be many times that."}, "notes": ["The slopes leave out spin–orbit coupling, which can change them.", "The remaining notes are on the crystal's structure and ground state.", "With spin–orbit coupling a gap in r²SCAN is usually too narrow, so it needn't be nearer the real one than the gap without."], "structure": {"cell": {"a": 8.613, "b": 5.729, "c": 7.567, "beta": 90.36}, "sites": [["Na", "2a", 0, 0, 0], ["Bi", "2c", 0, 0, 0.5], ["Se", "4i", 0.364, 0, 0.2518], ["O", "4i", 0.26, 0, 0.0754], ["O", "4i", 0.2669, 0, 0.4408], ["O", "8j", 0.0232, 0.2636, 0.7413]], "relaxed_in": "r²SCAN", "starting_structure": "a calculated one, made by putting other elements into a structure from the Materials Project or the Crystallography Open Database and relaxing it with the learned potential PET-OMat"}, "values": {"gap_slope_with_pressure_meV_per_GPa": 70.1, "gap_slope_with_log_volume_eV": -1.62, "least_direct_gap_slope_with_log_volume_eV": -2.01, "hydrostatic_bulk_modulus_GPa": 23.1}, "ground_state": {"method": "r²SCAN", "program": "dft", "energy_above_hull_meV_per_atom": 23, "band_gap_eV": 3.69, "band_gap_with_spin_orbit_eV": 3.19, "magnetic_order": "none"}, "notes_on_the_results": {"notes": ["With 2% less and more volume (steps of 0.02 in ln V), and the shape and atoms relaxed, the pressure changes by +0.48 and −0.44 GPa, which is a bulk modulus of 23.1 GPa. Each 1% of volume changes a by 0.56%, b by 0.08% and c by 0.37%, and the angles too.", "The r²SCAN gap changes by +32 meV when squeezed and by −33 meV when stretched, so dE/d ln V is −1.62 eV and dE/dP is 70.1 meV per GPa.", "The least direct gap changes by +40 meV when squeezed and by −40 meV when stretched, so its dE/d ln V is −2.01 eV and its dE/dP is 86.8 meV per GPa.", "The remaining notes are on the crystal's structure and ground state.", "The crystal lies 23 meV per atom above another structure of this formula, one from OQMD in space group I-4.", "Without spin–orbit coupling, a wide gap in r²SCAN of an oxide of Bi is typically within about 10% of the measured edge of absorption."]}, "run_times": {"this_property": ["r²SCAN relaxation in a fixed cell, 7 runs (12 atoms, 196 k-points): from 12 s (2 steps) to 27 s (5 steps) on 16 vCPUs (Intel Xeon), summing to 2.1 min.", "r²SCAN single point with band energies, 3 runs (12 atoms, 48 k-points, bands at 51 k-points): 9 to 20 s each on 4 vCPUs (Intel Xeon), summing to 48 s.", "Together these used 37 vCPU-minutes."]}}